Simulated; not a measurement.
{"formula": "C20H11N3", "space_group": "P-1", "property": "effective masses", "method": {"name": "r²SCAN+rVV10 without spin–orbit coupling or phonons, as the bare bands' conductivity masses, averaged over each edge's carriers at 300 K", "program": "The DFT code and BoltzTraP2 26.3.1"}, "notes": ["A carrier's mass is the harmonic mean over directions.", "The distance to the next band is the least at one k-point, among the states within 0.1 eV of the edge.", "A density-of-states mass gives the effective density of states at 300 K, and can lie under the conductivity mass where a band isn't parabolic.", "Values are capped at 50 mₑ. A heavier mass is only rough, and the interpolation's noise can make it far too light.", "Coordinates of k are in the reciprocal axes of the conventional cell."], "caution": "Some of these results are doubtful; see the notes after them.", "structure": {"cell": {"a": 7.316, "b": 9.207, "c": 10.521, "alpha": 75.9, "beta": 74.78, "gamma": 81.16}, "sites": [["C", "2i", 0.1066, 0.4385, 0.1857], ["C", "2i", 0.1583, 0.6225, 0.2945], ["C", "2i", 0.1693, 0.7592, 0.4591], ["C", "2i", 0.1862, 0.5728, 0.1769], ["C", "2i", 0.1905, 0.0816, 0.8369], ["C", "2i", 0.1976, 0.1673, 0.9258], ["C", "2i", 0.2087, 0.7531, 0.3217], ["C", "2i", 0.2106, 0.8847, 0.4917], ["C", "2i", 0.243, 0.0581, 0.5983], ["C", "2i", 0.2437, 0.1386, 0.6969], ["C", "2i", 0.259, 0.3122, 0.8774], ["C", "2i", 0.2868, 0.0075, 0.3904], ["C", "2i", 0.2869, 0.641, 0.0467], ["C", "2i", 0.2883, 0.8747, 0.2205], ["C", "2i", 0.3034, 0.287, 0.6471], ["C", "2i", 0.3051, 0.118, 0.4589], ["C", "2i", 0.3097, 0.3709, 0.7412], ["C", "2i", 0.3259, 1.0006, 0.2541], ["C", "2i", 0.3585, 0.347, 0.5057], ["C", "2i", 0.3638, 0.2643, 0.4128], ["H", "2i", 0.0836, 0.5472, 0.3827], ["H", "2i", 0.1074, 0.6671, 0.5364], ["H", "2i", 0.1261, 0.8502, 0.7038], ["H", "2i", 0.1472, 0.9684, 0.8747], ["H", "2i", 0.1571, 0.1236, 0.0335], ["H", "2i", 0.2663, 0.3781, 0.9478], ["H", "2i", 0.3188, 0.8688, 0.1155], ["H", "2i", 0.354, 0.484, 0.7049], ["H", "2i", 0.3863, 0.0933, 0.1766], ["H", "2i", 0.3985, 0.461, 0.473], ["H", "2i", 0.4129, 0.3086, 0.3056], ["N", "2i", 0.0383, 0.3292, 0.1969], ["N", "2i", 0.1878, 0.9177, 0.6161], ["N", "2i", 0.3705, 0.6905, 0.9386]], "relaxed_in": "r²SCAN+rVV10", "starting_structure": "a measured one from the Crystallography Open Database"}, "values": {"electron_mass_mₑ": 2.4, "electron_masses_by_direction_mₑ": {"at 11° from [011]": 1.0, "at 4° from a": 4.2, "at 9° from [01−1]": "over 50"}, "electron_density_of_states_mass_mₑ": 5.3, "effective_density_of_conduction_states_at_300_K_per_cm3": 3.1e+20, "conduction_bottom_at": "near k = (0.5, 0.33, 0.67)", "distance_to_the_next_conduction_band_eV": 0.21, "hole_mass_mₑ": 5.8, "hole_masses_by_direction_mₑ": {"at 15° from the normal to the ac plane": 3.3, "at 9° from a": 6.0, "at 5° from the normal to the ab plane": 19}, "hole_density_of_states_mass_mₑ": 4.7, "effective_density_of_valence_states_at_300_K_per_cm3": 2.6e+20, "valence_top_at": "zone-boundary point k = (0, 0.5, 0)", "distance_to_the_next_valence_band_eV": 0.14}, "ground_state": {"method": "r²SCAN+rVV10", "program": "dft", "energy_above_hull_meV_per_atom": 233, "magnetic_order": "none"}, "notes_on_the_results": {"notes": ["Electrons, whose edge lies at a point near k = (0.5, 0.33, 0.67): 1.00 mₑ at 11° from [011], 4.25 at 4° from a and 210 at 9° from [01−1], with a harmonic mean of 2.42. Their density-of-states mass, with all bands and valleys, is 5.33 mₑ. At the edge's own wavevector, the next band lies 0.48 eV higher. Among the states within 0.1 eV of the edge, that vertical distance falls to about 0.21 eV.", "The remaining notes are on the crystal's structure and ground state.", "In our tests on crystals of molecules, so narrow a gap in r²SCAN+rVV10 was typically 25 to 40% narrower than HSE06's, which may itself be too narrow."], "on_the_method": {"known_error": "We have no test on crystals of molecules or on bands as narrow as its holes', whose masses depend strongly on the functional, and whose real carriers often hop as small polarons."}}, "run_times": {"this_property": ["r²SCAN+rVV10 single point with band energies, 6 runs (68 atoms, 18 k-points): from 6 s (bands at 1 k-point) to 69 s (bands at 269 k-points) on 16 vCPUs, summing to 4.4 min.", "BoltzTraP2, band interpolation and Boltzmann transport (68 atoms, 5 bands, 574 irreducible k-points): 5 s on 4 vCPUs (AMD EPYC).", "Together these used 70 vCPU-minutes."]}}